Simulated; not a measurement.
{"formula": "SrZrN2", "space_group": "R-3m", "property": "quasiparticle band gap", "method": {"name": "G₀W₀ from r²SCAN, without phonons or spin–orbit coupling, but for the values that name the coupling", "program": "dft", "known_error": "In our tests on nine chalcogenides, nitrides and silicides of early transition metals, G₀W₀ from r²SCAN missed the measured gap by 0.15 eV on average, and was usually too wide."}, "notes": ["For the gap with spin–orbit coupling, each band edge is moved as the coupling moves it in r²SCAN.", "The DFT code gives the quasiparticle levels, and our own scripts extrapolate them in plane waves and k-points and interpolate them onto a denser mesh of k-points.", "Coordinates of k are in the reciprocal axes of the conventional cell."], "structure": {"cell": {"a": 3.373, "c": 17.751}, "sites": [["Sr", "3a", 0, 0, 0], ["Zr", "3b", 0, 0, 0.5], ["N", "6c", 0, 0, 0.2335]], "relaxed_in": "r²SCAN", "starting_structure": "a calculated one from the Materials Project"}, "values": {"band_gap_eV": 1.16, "gap_type": "indirect", "valence_top_at": "Γ", "conduction_bottom_at": "zone-boundary point k = (0, 0.5, 1)", "least_direct_gap_eV": 1.68, "least_direct_gap_at": "zone-boundary point k = (0, 0.5, 1)", "numerical_error_eV": 0.06, "quasiparticle_weight_at_valence_top": 0.74, "quasiparticle_weight_at_conduction_bottom": 0.79, "gap_between_the_same_states_in_r²SCAN_eV": 0.63, "gap_between_the_same_states_with_bare_exchange_eV": 7.4, "band_gap_with_spin_orbit_eV": 1.13, "least_direct_gap_with_spin_orbit_eV": 1.66}, "ground_state": {"method": "r²SCAN", "program": "dft", "energy_above_hull_meV_per_atom": 0, "band_gap_eV": 0.63, "magnetic_order": "none"}, "notes_on_the_results": {"notes": ["On 432 k-points, with the screening and the empty bands cut off at 100 eV, G₀W₀'s gap is an unconverged 0.73 eV. Extrapolating the mesh, from 256 and 432 points, changes that by +0.01 eV. Extrapolating the basis, by runs with harder PAW files and cutoffs of up to 400 eV on a coarser mesh, and by a remainder that is fitted to higher cutoffs in small cells, changes it by +0.42 eV. The numerical error is about ±0.06 eV, mostly from the basis."]}, "run_times": {"this_property": ["G₀W₀@r²SCAN quasiparticle energies with their ground state, 5 runs (4 atoms): from 6 s (16 k-points, 148 bands, 100 eV screening cutoff) to 21 s (16 k-points, 1,075 bands, 400 eV screening cutoff) on 4 vCPUs (AMD EPYC), summing to 63 s.", "G₀W₀@r²SCAN quasiparticle energies with their ground state (4 atoms, 432 k-points, 148 bands, 100 eV screening cutoff): 12 s on 16 vCPUs (AMD EPYC).", "r²SCAN single point with band energies (4 atoms, 400 k-points, bands at 45 k-points): 6 s on 4 vCPUs (AMD EPYC).", "r²SCAN+SOC single point with band energies (4 atoms, 256 k-points, with a search for the band edges over many further k-points): 9 s on 4 vCPUs (AMD EPYC).", "Together these used 8.4 vCPU-minutes."]}}